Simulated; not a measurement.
{"material": "amorphous SiO₂/largely crystalline HfO₂ with an oxide layer of 75% Nb and 25% B", "family": "dipole layers between amorphous silica and largely crystalline hafnia", "design": {"dopant": "Nb", "codopant": "B", "share": 25}, "added_cations_1e14_per_cm2": {"B": 1.81, "Nb": 5.44}, "method": "Learned potentials made this structure. NEP89 quenched the two films, and PET-MAD relaxed them, and then, with every mass set to 25 u, melted the middle of the stack at 5000 K, held it at 3200 K for 4.5 ps, cooled it to 1400 K in 9 ps and then to 100 K, and relaxed it. r²SCAN at 500 eV (PAW, Γ point, dipole correction) then relaxed it for up to 12 steps, towards 0.12 eV/Å. Atoms tagged 0 stayed where the potentials put them, and those tagged 2 moved as one body. The undoped stacks' and crystalline oxides' values were calculated beforehand in the DFT code, with the same PAW files. A threshold shift is the vacuum step of a blank, which is the same stack with a layer of HfO₂, less this stack's.", "check_against_measurements": "This method missed its check: for six elements, differences between mean shifts were 0.32 V off, where 0.25 was allowed and predicting no change gives 0.44. That supports a large change's direction, and not its size. The other quantities are unchecked. No measured shift was compared for B. No measured shift was compared for Nb.", "limits": "There is no silicon channel, gate metal or fixed charge, and the layer was put at the interface by hand. The potentials have no explicit long-range electrostatics. PET-MAD's energies favour large dipoles more than r²SCAN's do, so it probably exaggerates differences between layers. The slab's free faces can set its gap. The melt's height is fixed by an assumed volume for each oxide, which the added thickness mostly repeats.", "note": "This is one small glass. Its step scatters from glass to glass by 0.6 to 1.2 V, depending on the layer, so only the mean of many is a prediction. A state's shares are as the DFT code divides it among the atoms, and another division would give other shares.", "zero_of_the_shifts": "The blank only adds HfO₂ to HfO₂, which should shift nothing, yet its vacuum step lies 0.26 ± 0.05 V from that of the stack with no layer, for an unknown cause. So the zero of these shifts is unsure by about that much, and those from the blank were mostly more negative than the measured ones. This layer's mean shift is negative from the blank and positive from the stack with no layer, so the calculation doesn't show which way it moves a threshold.", "threshold_shift_of_all_cells_V": {"mean": -0.247, "standard_error": 0.063, "cells": 122, "mean_from_the_stack_with_no_layer": 0.011}, "r2SCAN": {"vacuum_step_hafnia_less_silica_eV": -1.941, "slab_gap_eV": 3.048, "highest_filled_state_shares": {"Si": 0.0, "O": 0.93, "Hf": 0.06, "Nb": 0.02, "B": 0.0}, "lowest_empty_state_shares": {"Si": 0.0, "O": 0.3, "Hf": 0.04, "Nb": 0.65, "B": 0.0}, "threshold_shift_V": 0.548, "largest_force_left_eV_per_angstrom": 0.093, "dopants": {"B": {"effective_coordination_number": 2.96, "oxygen_bond_angstrom": 1.375, "share_of_its_oxygens_on_Si": 0.5, "share_of_its_oxygens_on_Hf": 0.5}, "Nb": {"effective_coordination_number": 4.38, "oxygen_bond_angstrom": 1.908, "share_of_its_oxygens_on_Si": 0.19, "share_of_its_oxygens_on_Hf": 0.52}}, "Si_O_Si_bridges": 45, "oxygens_on_one_Si": 7, "O_O_bonds": 0}, "structure_from_the_learned_potentials": {"cell_angstrom": [10.5, 10.5, 30.0], "elements": "Si O O O O O O O O O Si Si O Si O O O O O Si O O Si Si Si O O Si O O O O O Si Si Si Si O O O Si O Si O O Si O Si O O O O O O O Si Si O O Si O Si Si O O Si O O O O O Si Hf Hf O Hf Hf O O O Hf O Hf O O O O O O O O O O O Hf Hf O O O O O O O O O O O Hf O O O Hf O Hf Hf O Hf O O Hf O Hf Hf O O Hf O O Hf O O Hf Hf O Hf O O O Hf O Hf O O Hf O O Nb Nb O O O O O O Nb Nb O O O O B O Nb O O Nb B O O O", "tags": "01001000000011111010000110011010001111010101011010101011001001100001111011121212221222222221112211222112122112121211121212221112211121211112122111111111111111111111111111", "positions_angstrom": [[1.001, 0.464, 6.487], [0.666, 9.211, 10.2], [0.733, 9.462, 5.86], [10.414, 1.648, 6.146], [3.289, 6.809, 10.373], [9.079, 9.995, 8.824], [3.467, 5.588, 7.699], [7.79, 6.24, 5.499], [2.524, 7.428, 5.874], [0.857, 7.606, 7.812], [3.625, 1.691, 6.951], [9.263, 5.832, 6.082], [8.993, 1.662, 12.535], [3.812, 8.238, 10.989], [6.303, 1.864, 12.573], [7.622, 3.96, 12.402], [9.776, 5.228, 12.104], [1.061, 4.887, 8.049], [0.384, 10.265, 12.582], [0.24, 6.236, 8.442], [2.949, 3.075, 7.437], [9.174, 3.035, 8.179], [0.988, 7.881, 6.21], [8.256, 5.146, 11.528], [4.804, 1.388, 12.294], [4.939, 6.402, 5.551], [7.831, 2.153, 6.121], [10.461, 1.245, 12.022], [0.179, 6.415, 10.019], [4.55, 7.909, 7.631], [3.658, 2.357, 12.909], [6.599, 3.22, 8.179], [0.977, 0.293, 8.093], [2.572, 4.368, 8.312], [7.673, 2.409, 11.969], [0.043, 10.438, 9.353], [0.445, 6.187, 11.598], [7.415, 9.07, 10.695], [10.41, 6.859, 5.489], [1.46, 0.877, 17.612], [3.802, 6.824, 6.666], [7.734, 2.295, 10.354], [9.294, 2.764, 6.555], [8.172, 4.771, 9.939], [5.089, 1.95, 6.283], [6.613, 7.793, 11.386], [2.885, 4.451, 9.909], [7.906, 3.385, 9.156], [1.036, 2.318, 12.577], [3.947, 0.714, 8.184], [2.091, 3.62, 14.666], [9.305, 6.053, 7.706], [0.0, 1.193, 10.397], [6.349, 5.993, 7.661], [1.903, 5.495, 11.778], [2.228, 2.342, 13.663], [7.565, 9.588, 9.155], [6.233, 4.165, 5.724], [7.511, 6.508, 11.77], [6.339, 5.727, 6.054], [6.504, 0.295, 8.929], [4.897, 0.265, 9.404], [1.011, 9.009, 11.767], [2.498, 0.951, 6.039], [7.126, 8.416, 8.136], [6.422, 2.822, 6.592], [9.533, 4.225, 5.829], [5.12, 9.199, 18.58], [5.883, 7.15, 9.967], [4.639, 1.23, 10.695], [4.314, 9.32, 9.886], [5.906, 7.376, 8.366], [1.824, 3.065, 20.378], [8.727, 2.411, 20.532], [8.969, 3.235, 18.742], [8.864, 7.008, 24.082], [5.132, 8.145, 20.417], [1.86, 8.262, 22.498], [3.698, 9.489, 20.906], [1.863, 0.287, 22.692], [3.612, 9.674, 22.981], [5.362, 8.262, 22.5], [7.355, 6.683, 18.174], [0.116, 5.858, 24.506], [3.612, 3.051, 24.453], [8.863, 5.535, 22.696], [0.113, 8.298, 24.454], [5.361, 3.011, 22.496], [7.109, 3.05, 24.452], [7.112, 8.3, 24.457], [3.614, 0.611, 24.506], [0.595, 6.842, 19.96], [3.648, 2.158, 17.231], [0.351, 1.875, 19.808], [3.613, 4.423, 22.981], [0.113, 9.673, 22.984], [8.532, 6.533, 19.921], [3.696, 4.237, 20.773], [0.113, 3.05, 24.451], [7.112, 0.611, 24.511], [1.863, 3.013, 22.496], [7.07, 9.156, 20.735], [6.023, 6.833, 16.721], [3.613, 5.86, 24.509], [5.704, 6.411, 19.386], [8.862, 8.262, 22.5], [5.365, 0.286, 22.692], [9.959, 1.52, 17.934], [3.439, 6.957, 20.386], [5.362, 5.537, 22.693], [8.939, 0.354, 19.448], [7.112, 9.673, 22.986], [0.377, 7.631, 12.326], [1.864, 7.007, 24.08], [5.424, 2.731, 20.361], [10.458, 4.159, 20.902], [6.936, 0.023, 19.009], [8.862, 0.286, 22.697], [4.431, 8.058, 14.822], [5.363, 1.758, 24.08], [7.519, 0.156, 14.308], [8.862, 1.758, 24.081], [5.362, 7.008, 24.082], [7.111, 5.861, 24.506], [5.381, 1.224, 18.895], [3.805, 5.507, 19.018], [6.999, 1.369, 20.653], [0.113, 0.61, 24.507], [1.864, 1.76, 24.079], [0.176, 9.398, 20.91], [9.175, 5.992, 17.472], [3.511, 0.414, 18.531], [7.111, 4.424, 22.981], [3.264, 1.745, 20.083], [0.114, 4.423, 22.981], [10.244, 8.429, 18.169], [7.102, 3.868, 20.796], [0.983, 5.899, 16.253], [9.067, 8.519, 20.136], [1.865, 5.538, 22.69], [10.107, 5.309, 19.293], [3.609, 8.301, 24.451], [8.862, 3.012, 22.498], [1.88, 8.352, 20.352], [6.242, 9.374, 15.977], [2.277, 9.357, 18.792], [5.783, 9.22, 14.017], [1.669, 10.381, 16.035], [7.07, 8.412, 13.084], [4.717, 0.024, 13.18], [5.052, 8.049, 12.048], [2.622, 8.912, 11.872], [7.805, 0.85, 17.267], [0.303, 3.125, 16.831], [8.169, 10.099, 15.852], [10.307, 7.539, 16.621], [3.587, 4.5, 16.99], [1.142, 8.597, 15.69], [8.865, 8.236, 15.679], [3.45, 9.941, 16.545], [4.162, 3.334, 17.535], [1.716, 4.515, 18.813], [1.687, 4.222, 16.417], [7.74, 8.589, 18.369], [5.014, 3.763, 18.569], [4.648, 8.114, 16.702], [2.746, 5.589, 10.689], [3.472, 7.039, 17.623], [10.029, 0.282, 16.119], [2.039, 0.995, 14.582]]}, "structure_after_r2SCAN": {"cell_angstrom": [10.5, 10.5, 30.0], "elements": "Si O O O O O O O O O Si Si O Si O O O O O Si O O Si Si Si O O Si O O O O O Si Si Si Si O O O Si O Si O O Si O Si O O O O O O O Si Si O O Si O Si Si O O Si O O O O O Si Hf Hf O Hf Hf O O O Hf O Hf O O O O O O O O O O O Hf Hf O O O O O O O O O O O Hf O O O Hf O Hf Hf O Hf O O Hf O Hf Hf O O Hf O O Hf O O Hf Hf O Hf O O O Hf O Hf O O Hf O O Nb Nb O O O O O O Nb Nb O O O O B O Nb O O Nb B O O O", "tags": "01001000000011111010000110011010001111010101011010101011001001100001111011121212221222222221112211222112122112121211121212221112211121211112122111111111111111111111111111", "positions_angstrom": [[1.001, 0.464, 6.487], [0.676, 9.2, 10.188], [0.733, 9.462, 5.86], [10.414, 1.648, 6.146], [3.299, 6.798, 10.391], [9.079, 9.995, 8.824], [3.467, 5.588, 7.699], [7.79, 6.24, 5.499], [2.524, 7.428, 5.874], [0.857, 7.606, 7.812], [3.625, 1.691, 6.951], [9.263, 5.832, 6.082], [9.031, 1.662, 12.534], [3.826, 8.231, 10.986], [6.35, 1.817, 12.572], [7.64, 3.936, 12.411], [9.775, 5.229, 12.114], [1.061, 4.887, 8.049], [0.387, 10.243, 12.574], [0.24, 6.236, 8.442], [2.949, 3.075, 7.437], [9.174, 3.035, 8.179], [0.988, 7.881, 6.21], [8.261, 5.124, 11.532], [4.852, 1.344, 12.299], [4.939, 6.402, 5.551], [7.831, 2.153, 6.121], [10.491, 1.229, 12.016], [0.171, 6.412, 10.018], [4.55, 7.909, 7.631], [3.717, 2.326, 12.902], [6.599, 3.22, 8.179], [0.977, 0.293, 8.093], [2.572, 4.368, 8.312], [7.705, 2.391, 11.965], [0.046, 10.429, 9.35], [0.446, 6.177, 11.592], [7.42, 9.056, 10.69], [10.41, 6.859, 5.489], [1.554, 0.635, 17.568], [3.802, 6.824, 6.666], [7.75, 2.287, 10.35], [9.294, 2.764, 6.555], [8.184, 4.76, 9.945], [5.089, 1.95, 6.283], [6.623, 7.774, 11.374], [2.898, 4.447, 9.905], [7.906, 3.385, 9.156], [1.089, 2.278, 12.573], [3.947, 0.714, 8.184], [2.161, 3.513, 14.681], [9.305, 6.053, 7.706], [0.017, 1.182, 10.394], [6.349, 5.993, 7.661], [1.897, 5.479, 11.771], [2.29, 2.264, 13.649], [7.565, 9.588, 9.155], [6.233, 4.165, 5.724], [7.48, 6.463, 11.753], [6.339, 5.727, 6.054], [6.504, 0.295, 8.929], [4.899, 0.256, 9.399], [1.022, 8.997, 11.752], [2.498, 0.951, 6.039], [7.126, 8.416, 8.136], [6.422, 2.822, 6.592], [9.533, 4.225, 5.829], [5.22, 8.991, 18.553], [5.876, 7.146, 9.963], [4.66, 1.2, 10.704], [4.32, 9.31, 9.878], [5.906, 7.376, 8.366], [1.95, 2.841, 20.351], [8.828, 2.175, 20.491], [9.081, 3.051, 18.721], [8.97, 6.72, 24.057], [5.241, 7.93, 20.384], [1.966, 7.974, 22.473], [3.812, 9.237, 20.894], [1.969, -0.0, 22.667], [3.718, 9.386, 22.956], [5.468, 7.974, 22.475], [7.458, 6.443, 18.119], [0.222, 5.57, 24.48], [3.718, 2.764, 24.428], [8.969, 5.248, 22.671], [0.219, 8.01, 24.429], [5.467, 2.724, 22.471], [7.214, 2.762, 24.427], [7.218, 8.013, 24.432], [3.72, 0.323, 24.481], [0.745, 6.585, 19.825], [3.679, 2.006, 17.228], [0.483, 1.666, 19.742], [3.719, 4.135, 22.956], [0.219, 9.385, 22.959], [8.668, 6.265, 19.867], [3.803, 3.999, 20.752], [0.219, 2.762, 24.426], [7.218, 0.323, 24.486], [1.969, 2.725, 22.471], [7.175, 8.93, 20.732], [6.149, 6.673, 16.67], [3.719, 5.573, 24.484], [5.824, 6.189, 19.357], [8.968, 7.975, 22.475], [5.47, -0.001, 22.667], [10.082, 1.316, 17.894], [3.557, 6.729, 20.355], [5.468, 5.249, 22.668], [9.046, 0.193, 19.434], [7.218, 9.385, 22.961], [0.388, 7.622, 12.316], [1.97, 6.72, 24.055], [5.523, 2.478, 20.324], [10.586, 3.938, 20.862], [7.054, -0.192, 18.969], [8.968, -0.002, 22.672], [4.518, 7.931, 14.797], [5.469, 1.47, 24.055], [7.58, 0.068, 14.265], [8.968, 1.471, 24.056], [5.468, 6.72, 24.057], [7.217, 5.574, 24.481], [5.492, 1.007, 18.817], [3.944, 5.301, 18.996], [7.087, 1.132, 20.612], [0.219, 0.323, 24.482], [1.97, 1.472, 24.054], [0.265, 9.12, 20.884], [9.282, 5.81, 17.412], [3.607, 0.203, 18.488], [7.217, 4.136, 22.956], [3.379, 1.506, 20.068], [0.22, 4.136, 22.956], [10.309, 8.267, 18.14], [7.198, 3.619, 20.775], [1.127, 5.736, 16.333], [9.148, 8.236, 20.125], [1.971, 5.25, 22.665], [10.228, 5.039, 19.204], [3.715, 8.014, 24.426], [8.968, 2.724, 22.473], [1.976, 8.103, 20.314], [6.361, 9.22, 15.944], [2.397, 9.143, 18.785], [5.824, 9.148, 14.002], [1.773, 10.219, 15.949], [7.114, 8.352, 13.068], [4.768, -0.018, 13.187], [5.07, 8.047, 12.046], [2.633, 8.911, 11.866], [7.938, 0.625, 17.245], [0.424, 2.956, 16.859], [8.29, 9.96, 15.761], [10.408, 7.372, 16.601], [3.752, 4.336, 16.945], [1.238, 8.433, 15.653], [8.961, 8.09, 15.661], [3.552, 9.782, 16.498], [4.27, 3.155, 17.509], [1.869, 4.263, 18.763], [1.818, 4.053, 16.46], [7.812, 8.336, 18.404], [5.134, 3.546, 18.546], [4.763, 7.944, 16.676], [2.752, 5.576, 10.692], [3.613, 6.853, 17.602], [10.147, 0.135, 16.029], [2.141, 0.888, 14.528]]}, "run_times": ["melt and quench of 2 cells with the learned potential PET-MAD, 64 runs (170 atoms): 2,084 to 5,626 s each on 4 vCPUs (AMD EPYC, Intel Xeon).", "r²SCAN relaxation, 126 runs (170 atoms): 123 to 1,141 s each on 16 vCPUs (AMD EPYC, Intel Xeon).", "HSE06 single point, 4 runs (170 atoms): 560 to 1,243 s each on 16 vCPUs (Intel Xeon)."]}